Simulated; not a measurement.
{"formula": "ZrAu4Al3", "space_group": "R-3m", "property": "Bader charges", "method": {"name": "r²SCAN, with Bader's analysis of the density", "program": "our DFT code", "known_error": "In our tests on over 100 crystals, our DFT code's and VASP's mean charges of an element differed by 0.01 e in the median, and by about 0.3 e at most, in perchlorates, where our DFT code's match a calculation with all the electrons."}, "notes": ["Sites are numbered by element in the order of the structure's list, and are given only where an element's atoms differ by 0.05 e or more.", "A Bader charge is not an oxidation state: in a salt it's usually smaller, and in an alloy it also counts how the atoms share the space.", "Our own script averages the atoms' charges, and gives any maximum of the density on a bond between two like atoms of a non-metal or metalloid to those atoms.", "Electrons between the atoms, as in an electride, count as an atom's unless the density has a maximum there.", "The values leave out spin–orbit coupling."], "structure": {"cell": {"a": 4.4, "c": 24.586}, "sites": [["Zr", "3a", 0, 0, 0], ["Au", "6c", 0, 0, 0.13], ["Au", "6c", 0, 0, 0.3912], ["Al", "3b", 0, 0, 0.5], ["Al", "6c", 0, 0, 0.2527]], "relaxed_in": "r²SCAN", "starting_structure": "a calculated one from the Alexandria database"}, "values": {"mean_charges_e": {"Zr": 1.72, "Au": -1.77, "Al": 1.79}, "charges_of_unlike_sites_e": {"Au1": -1.43, "Au2": -2.11, "Al1": 1.93, "Al2": 1.71}, "mean_basin_volumes_Å3": {"Zr": 14.1, "Au": 25.2, "Al": 7.5}}, "ground_state": {"method": "r²SCAN", "program": "our DFT code", "energy_above_hull_meV_per_atom": 71, "magnetic_order": "none"}, "run_times": {"this_property": ["Our DFT code, r²SCAN single point with Bader charges (8 atoms, 722 k-points): 43 s on 4 vCPUs (Intel Xeon)."]}}